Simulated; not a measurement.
{"property": "capture of carriers at a defect's level", "host": "bixbyite Y₂O₃", "formula": "Y2O3", "space_group": "Ia-3", "defect": "Zn on a site of Y", "symbol": "Zn_Y", "level": "(-1/-2)", "lies_on": "site 2 of Y's 2 kinds (6 O at a mean 2.28 Å in the crystal)", "series": ["Capture at the levels of Zn_Y in bixbyite Y₂O₃", "Capture at the (-1/-2) level of Zn_Y in bixbyite Y₂O₃, alone and with a neighbouring defect", "Capture at the (-1/-2) level of defects on a site of Y in bixbyite Y₂O₃", "Capture at the (-1/-2) level of Zn on a cation's site, in several hosts"], "method": "Every value is calculated by DFT, and not measured, in our plane-wave PAW DFT code. Each is under its method's name: the screened hybrid HSE06; DD-r²SCAN, which is r²SCAN with a share of 1/ε∞ = 0.267 of unscreened exact exchange; the middle-range hybrid HISS; or plain r²SCAN, whose gap is too narrow. The cell has 160 sites, on r²SCAN's lattice, with one mean-value k-point and smooth cutoffs centred on 510 eV (HSE06 and HISS) and 540 eV (DD-r²SCAN and r²SCAN). Each charge's start came from a search of many sites, shapes and spins in r²SCAN and HSE06, on an earlier build. HSE06 relaxed those starts. To find two states that a downhill path joins, one charge's structure is then given the other charge and relaxed. Each method relaxed both states at those spins, and followed each along the line through the minima, with closed shells kept unpolarised. Lower electronic states were searched for at both minima's structures, and not at the other points. The points take a looser SCF tolerance than the default, which moved a test's energy by under 0.2 meV. Where the carrier leaves its orbital on the defect, the difference of the two curves is extended as a straight line. Levels have Kumagai and Oba's correction (Phys. Rev. B 89, 195205), and count from that method's own band edges. The ions beyond the cell are added, as a second vibration that a point charge displaces, to the relaxation energies, Huang–Rhys factors, light, barriers and cross-sections. Cross-sections follow Alkauskas, Yan and Van de Walle (Phys. Rev. B 90, 075202), on each method's anharmonic curves. All take HSE06's electron–phonon coupling with the bands within 26 meV of the edge, uncorrected for the cell's charge, and a point charge's Sommerfeld factor at HSE06's harmonic mean mass. That analysis is by our own code. There is no spin–orbit coupling, dispersion term, vibrational entropy or narrowing of the gap by vibrations.", "lab_check": {"result": "This kind missed most of the marks that were set before it was compared with measurements. Only its levels passed. The figures are HSE06's, mostly for Si, Ge and GaN, and no gate oxide or silicon nitride was checked.", "levels": "Passed in HSE06 and DD-r²SCAN, and missed in the other two. 55 of 57 were found, and missed by 0.13 eV on average (10% of the gap), and by up to 0.67. DD-r²SCAN's missed by 0.13, HISS's by 0.18 and r²SCAN's by 0.28. Differences within a host missed by 0.14 eV, which is 90% of their mean size, though those over 0.2 eV had the right sign in 93% of pairs. The only three in oxides (Ga₂O₃ and ZnO) were all about 0.4 eV too shallow (34 to 71% of their depth). HSE06's gaps of GaN and AlN are 8% too narrow, and the other hybrids' 5 to 16% too wide. Oxides' gaps may be further off.", "relaxation_energies": "Missed. 20 were too large by 0.17 eV on average (53% of the measured mean), as an offset and not a factor, and the other hybrids' were larger still. In GaN about 0.07 eV of that comes from how the measured ones are defined. Changes within a host were good to 28%, and those over 0.1 eV had the right sign in 96% of pairs. Ten phonon energies were 37% too low, largely as they leave out the ions beyond the cell.", "light": "Missed. All 16 energies were too low, by 0.45 eV on average (17%; DD-r²SCAN's missed by 12% and HISS's by 11%) and by up to 1.3 in ZnO, though changes over 0.2 eV within a host all had the right sign. Ten widths in GaN were within 11% on average, but their order was unreliable.", "cross_sections": "Missed badly. 30 of 44 got a value. The 16 that release under three times their relaxation energy were off by a median factor of 10, and by up to 10⁵. The other 14 were off by a median factor of about 6,000, and by up to 10¹⁰ or more, nearly all too low, as were all 7 at attractive centres.", "barriers": "Missed. The cross-sections' own had a value for only 11, which missed by 0.02 eV on average, or as much as their size. Of the 16 classical barriers on the curves, 8 were under 0.1 eV, and the rest were 0.12 to 2.3 eV. So a high barrier or a small cross-section here doesn't show that the real capture is slow."}, "known_error": "A random sample, of 69 levels of 25 defects, was repeated in HSE06 in a cell about twice as large, at one k-point. In gaps over 2 eV the levels moved by 0.3% of the gap on average, the relaxation energies by 1.5% of their mean and the barriers by 5% of theirs. In narrower gaps those were 1.3%, 7% and 27%, the last mostly in a few cases. Cross-sections typically moved under twofold, but at worst by over 10⁵ (in Ge). By the later, fuller set of those repeats, about one in nine distances between the minima, and one in seven Huang–Rhys factors, moved by 10% or more. Searching 26 crossings in all coordinates changed their barriers by about 20% of their mean, and lowered 5 by over 0.1 eV. In a small cell, VASP's HSE06 repeated 172 sums of the two relaxation energies to 0.3% of their mean in the wider gaps, and to 0.5% in the narrower. In one more it ended in another electronic state, and was 55% higher. A barrier that rests on an extended curve is rough. Searching 61 defects again, with three times the random moves, found a lower state at 7 of their 183 stable charges (4%).", "definitions": "Q is the mass-weighted distance along the straight line from the higher charge's minimum (x = 0) to the lower's (x = 1). A charge's relaxation energy is its energy at the other's structure above its own minimum. Its phonon energy is from the cell's curvature along Q about that minimum, and its Huang–Rhys factor counts the phonons in its relaxation. A barrier on the curves is the least classical energy at which the two states meet, with the carrier at its band's edge. Tunnelling or a crossing off the line can make a real activation energy far lower, and a repulsive centre's field adds to it. Marcus's is (released − λ)²/4λ, for the mean relaxation energy λ, where the two are within twofold. A capture is inverted if it releases more than the final charge's relaxation energy. Light's energies are vertical ones, between the level and that band's edge. They're given where they lie in the gap and both charges keep the carrier on the defect, and don't show that it glows. A width is at half height, for a Gaussian. It takes one vibration along the line for all those in the cell, and so is narrower than they would give wherever soft and stiff ones both take part. A cross-section is for direct capture by many phonons alone, into one final structure, and is the coefficient over √(3kT/m), with the density-of-states mass. It leaves out capture through excited or hydrogen-like states, other vibrations, Auger capture and light, so a real one can be far larger. The carrier is taken to be in its band, though many oxides trap holes by themselves. A host's atom between the sites, with an empty site beside it, has sometimes just swung aside by about 1 Å, with its bonds whole. A small v is a vacancy.", "notes_with_values_in_HSE06_unless_they_name_another_method": ["In this host HSE06 traps a hole with no defect, about 0.13 eV from its band's edge. So a defect binds one only by as much as its level is deeper than that.", "Some of these results are doubtful; see the notes after them."], "band_gap_eV": {"HSE06": 5.66, "DD-r²SCAN": 6.82, "HISS": 6.42, "r²SCAN": 4.67}, "level_above_valence_band_eV": {"HSE06": 5.54, "DD-r²SCAN": 6.32, "HISS": 6.27, "r²SCAN": 4.8}, "distance_between_the_minima_u½Å": {"HSE06": 5.97, "DD-r²SCAN": 8.11, "HISS": 5.42, "r²SCAN": 8.28}, "longest_move_of_an_atom_Å": {"HSE06": 0.68, "DD-r²SCAN": 0.93, "HISS": 0.61, "r²SCAN": 0.96}, "part_of_each_relaxation_energy_from_ions_beyond_the_cell_eV": 0.29, "states": [{"charge": -1, "net_spin_μB": 0, "structure_in_HSE06": "One Zn lies 0.36 Å from a 6-fold site of Y, with 4 O at 2.02 to 2.62 Å.", "relaxation_energy_eV": {"HSE06": 1.73, "DD-r²SCAN": 1.84, "HISS": 1.84, "r²SCAN": 1.73}, "phonon_energy_meV": {"HSE06": 17, "DD-r²SCAN": 20, "HISS": 19, "r²SCAN": 20}, "Huang_Rhys_factor": {"HSE06": 89.0, "DD-r²SCAN": 81.0, "HISS": 83.0, "r²SCAN": 75.0}}, {"charge": -2, "net_spin_μB": 1, "structure_in_HSE06": "One Zn lies between the sites, with 3 O at 2.00 to 2.07 Å. A 6-fold site of Y is empty, 1.05 Å from the Zn.", "relaxation_is_a_rough_one_from_an_extended_curve_in": "HSE06, DD-r²SCAN, HISS and r²SCAN", "relaxation_energy_eV": {"HSE06": 1.64, "DD-r²SCAN": 1.63, "HISS": 1.77, "r²SCAN": 1.8}, "phonon_energy_meV": {"HSE06": 22, "DD-r²SCAN": 20, "HISS": 24, "r²SCAN": 19}, "Huang_Rhys_factor": {"HSE06": 66.0, "DD-r²SCAN": 72.0, "HISS": 66.0, "r²SCAN": 85.0}}], "electron_capture": {"reaction": "Zn_Y(-1) + e⁻ → Zn_Y(-2)", "centre": "repulsive", "energy_released_eV": {"HSE06": 0.12, "DD-r²SCAN": 0.49, "HISS": 0.15, "r²SCAN": -0.13}, "barrier_rests_on_an_extended_curve_in": "HSE06, HISS and r²SCAN", "Marcus's_barrier_eV": {"HSE06": 0.36, "DD-r²SCAN": 0.22, "HISS": 0.38, "r²SCAN": 0.51}, "absorbed_light_that_frees_the_carrier_eV": {"HSE06": 1.85, "DD-r²SCAN": 2.34, "HISS": 1.98, "r²SCAN": 1.6}, "direct_multiphonon_cross_section_at_300_K_cm²": {"HSE06": 1.5e-21, "HISS": 7.9e-22}, "its_range_among_the_hybrids_in_decades": 0.3, "in_HSE06": {"coupling_eV_per_u½Å": 0.066, "coupling_taken_at": "Zn_Y(-2)", "Sommerfeld_factor_at_300_K": 0.015, "coefficient_at_300_K_cm³_per_s": 2.4e-14, "cross_section_cm²": {"150 K": "under 1e-24", "450 K": 1.6e-19}, "its_activation_energy_near_300_K_eV": 0.35}}, "hole_capture": {"reaction": "Zn_Y(-2) + h⁺ → Zn_Y(-1)", "centre": "attractive", "energy_released_eV": {"HSE06": 5.54, "DD-r²SCAN": 6.32, "HISS": 6.27, "r²SCAN": 4.8}, "barrier_on_the_curves_eV": {"HSE06": "over 2.5", "DD-r²SCAN": "over 2.5", "HISS": "over 2.5", "r²SCAN": "over 2.5"}, "Marcus's_barrier_eV": {"HSE06": 2.21, "DD-r²SCAN": "over 2.5", "HISS": "over 2.5", "r²SCAN": 1.31}, "emitted_light_eV": {"HSE06": 3.81, "DD-r²SCAN": 4.48, "HISS": 4.44, "r²SCAN": 3.07}, "its_width_at_0_K_eV": {"HSE06": 0.52, "DD-r²SCAN": 0.5, "HISS": 0.55, "r²SCAN": 0.48}, "doubts_on_the_cross_section": "In HSE06 the capture releases over three times its relaxation energy, where one vibration gives far too little, and other routes usually take over. The coupling along the line is very weak, as it is where symmetry forbids it, so other vibrations, or a band just past the edge, may carry the capture. An attractive centre often captures much faster through its hydrogen-like states.", "direct_multiphonon_cross_section_at_300_K_cm²": {"HSE06": "under 1e-24", "HISS": "under 1e-24"}, "in_HSE06": {"coupling_eV_per_u½Å": 0.0033, "coupling_taken_at": "Zn_Y(-2)", "Sommerfeld_factor_at_300_K": 40.0}}, "agreement_between_methods": {"the_level_lies": {"in the gap's upper half": "HSE06, DD-r²SCAN and HISS", "outside the gap": "r²SCAN"}, "the_lower_barrier_on_the_curves_is": {"the electron's": "HSE06, DD-r²SCAN, HISS and r²SCAN"}, "the_electron's_capture_is": {"not inverted": "HSE06, DD-r²SCAN, HISS and r²SCAN"}, "the_hole's_capture_is": {"inverted": "HSE06, DD-r²SCAN, HISS and r²SCAN"}, "range_of_λ_among_the_hybrids_as_percent_of_its_mean": 7}, "atoms_in_HSE06": {"orbital_that_takes_the_carrier": "By Löwdin's projections at x = 0.5 and one k-point, which can make like atoms differ, it has 20% on Y2 (mostly d), 14% on Y4 (mostly d), 14% on Y3 (mostly d) and 12% on Zn1 (mostly s), and 5% on the half of the atoms that is furthest from the defect.", "bonds_and_near_distances_that_change_most_Å_from_-1_to_-2": ["Y4–O8 2.276 → 2.349", "Y1–O3 2.302 → 2.230", "O1–Y6 2.304 → 2.235", "O7–Y8 2.280 → 2.219", "Y5–O6 2.198 → 2.147", "O2–Y7 2.283 → 2.235"], "columns": "atom | place at x = 0, in Å from the defect's middle | move to x = 1, in Å | moments at x = 0 and 1, in μB | Bader charges likewise", "nearest_atoms": ["Zn1 | 0.00 0.00 0.00 | 0.43 0.40 0.35 | 0.00 0.26 | 1.34 0.81", "O1 | 1.31 0.85 -1.28 | 0.03 -0.01 -0.11 | 0.00 0.07 | -1.44 -1.44", "O2 | 1.32 -1.19 0.98 | 0.01 -0.08 0.02 | 0.00 0.05 | -1.44 -1.44", "O3 | -1.00 1.16 1.37 | -0.12 0.02 0.09 | 0.00 0.07 | -1.45 -1.44", "O4 | -1.60 1.41 -1.53 | -0.07 0.06 -0.06 | 0.00 0.00 | -1.47 -1.47", "O5 | -1.61 -1.79 1.19 | -0.08 -0.10 0.06 | 0.00 0.00 | -1.47 -1.47", "O6 | -1.13 -1.62 -1.85 | -0.14 -0.11 -0.16 | 0.00 0.00 | -1.46 -1.45", "Y1 | -2.53 -0.21 2.42 | -0.03 -0.03 -0.01 | 0.00 0.01 | 2.24 2.24", "Y2 | 2.72 -0.18 2.48 | -0.03 0.05 -0.03 | 0.00 0.13 | 2.24 2.18", "Y3 | 2.72 2.46 -0.51 | -0.03 -0.02 0.04 | 0.00 0.12 | 2.23 2.19", "Y4 | 0.09 2.80 2.46 | 0.06 -0.02 -0.05 | 0.00 0.12 | 2.23 2.19", "Y5 | -2.52 -0.19 -2.77 | -0.02 0.00 -0.01 | 0.00 0.00 | 2.24 2.23", "Y6 | 2.70 -0.20 -2.79 | 0.01 0.00 -0.02 | 0.00 0.01 | 2.24 2.24", "Y7 | 2.70 -2.82 0.18 | 0.00 -0.01 0.00 | 0.00 0.01 | 2.23 2.23", "O7 | 1.70 3.64 1.10 | 0.05 0.11 -0.01 | 0.00 0.03 | -1.49 -1.50", "O8 | -1.52 3.62 3.85 | 0.00 -0.01 -0.01 | 0.00 0.00 | -1.49 -1.50", "Y8 | 2.74 5.12 2.48 | 0.01 0.02 0.01 | 0.00 0.01 | 2.24 2.23"]}, "curves_in_HSE06": {"columns": "x | Q in u½Å | the cell's energy in eV above its own minimum, of Zn_Y(-1) | of Zn_Y(-2). Brackets mark a point that the curve leaves out, as one charge's electrons are changing their state there or before it, and a dash one that wasn't obtained.", "points": ["-1.17 | -6.96 | 2.756 | (3.289)", "-0.97 | -5.80 | 1.541 | (2.090)", "-0.69 | -4.14 | 0.652 | (1.221)", "-0.34 | -2.00 | 0.138 | (0.724)", "0.00 | 0.00 | 0.000 | (0.585)", "0.17 | 0.99 | 0.034 | (0.598)", "0.33 | 1.99 | 0.139 | (0.561)", "0.50 | 2.98 | 0.323 | 0.385", "0.67 | 3.98 | 0.593 | 0.192", "0.83 | 4.97 | 0.961 | 0.052", "1.00 | 5.97 | 1.439 | 0.000", "1.28 | 7.62 | 2.501 | 0.174", "1.51 | 8.99 | 3.649 | 0.623", "1.74 | 10.40 | 5.079 | 1.413", "1.99 | 11.85 | 6.808 | 2.604"]}, "host_crystal": {"primitive_cell_Å": ["5.3045 5.3045 5.3045", "5.3045 -5.3045 -5.3045", "-5.3045 5.3045 -5.3045"], "supercell_matrix": [[-1, 1, 0], [0, -1, 1], [1, 2, 1]], "nearest_image_Å": 15, "means_over_directions_in_r²SCAN": {"optical_permittivity": 3.75, "static_permittivity": 12.8, "mean_longitudinal_optical_phonon_meV": 74}, "masses_of_one_band_and_valley_in_HSE06": {"electron": {"density_of_states": 0.52, "harmonic_mean": 0.52}, "hole": {"density_of_states": 2.9, "harmonic_mean": 2.5}}}, "notes_on_the_results": {"notes_with_values_in_HSE06_unless_they_name_another_method": ["In Zn_Y(-2), Zn has left its site.", "Zn_Y(-2) is never the lowest charge (a negative U), by at least 0.20 eV: -1 and -3 are equal at 5.35 eV from the valence band's edge, though their lowest states and its own aren't all on one kind of site.", "In HSE06, DD-r²SCAN, HISS and r²SCAN an atom moves by over 0.6 Å, so one straight vibration describes the change only roughly.", "In DD-r²SCAN and r²SCAN an atom ended over 0.25 Å from its start, so the values are for another structure than HSE06's.", "In r²SCAN the level lies outside the gap, so one of the two charges would give up its carrier to a band.", "With no defect, this host traps electrons in HSE06, and this level is little deeper than that, if at all. "]}, "run_times": ["HSE06 relaxation and search for lower electronic states in our DFT code, 3 runs (160 atoms): 31 to 36 s each on one H100.", "HSE06 in our DFT code: both charges' relaxations, the points of both curves, and the searches for lower electronic states (160 atoms): 248 s on one H100.", "HSE06 relaxation of the perfect supercell, and band edges in the primitive cell, in our DFT code (160 atoms): 20 s on one H200.", "HSE06 electron–phonon couplings with the band edges in our DFT code (160 atoms): 203 s on one H100.", "DD-r²SCAN in our DFT code: both charges' relaxations, the points of both curves, and the searches for lower electronic states (160 atoms): 380 s on one H100.", "DD-r²SCAN relaxation of the perfect supercell, and band edges in the primitive cell, in our DFT code (160 atoms): 20 s on one H200.", "HISS in our DFT code: both charges' relaxations, the points of both curves, and the searches for lower electronic states (160 atoms): 303 s on one H100.", "HISS relaxation of the perfect supercell, and band edges in the primitive cell, in our DFT code (160 atoms): 37 s on one H200.", "r²SCAN in our DFT code: both charges' relaxations, the points of both curves, and the searches for lower electronic states (160 atoms): 1,562 s on 32 vCPUs (AMD EPYC 9755).", "r²SCAN relaxation of the perfect supercell, and band edges in the primitive cell, in our DFT code (160 atoms): 18 s on 32 vCPUs (AMD EPYC)."]}